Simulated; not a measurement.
{"formula": "Ni2ZrAl", "space_group": "Fm-3m", "property": "Bader charges", "method": {"name": "r²SCAN, with Bader's analysis of the density", "program": "our DFT code", "known_error": "In our tests on over 100 crystals, our DFT code's and VASP's mean charges of an element differed by 0.01 e in the median, and by about 0.3 e at most, in perchlorates, where our DFT code's match a calculation with all the electrons."}, "notes": ["A Bader charge is not an oxidation state: in a salt it's usually smaller, and in an alloy it also counts how the atoms share the space.", "Our own script averages the atoms' charges, and gives any maximum of the density on a bond between two like atoms of a non-metal or metalloid to those atoms.", "Electrons between the atoms, as in an electride, count as an atom's unless the density has a maximum there.", "The remaining notes are on the crystal's structure and ground state.", "A real form can lie above another if it is made at high pressure or temperature. DFT can also misrank two forms, as r²SCAN puts rutile above anatase, and hcp Co above bcc."], "caution": "The crystal's structure or ground state is in some doubt; see the notes after the results.", "structure": {"cell": {"a": 6.083}, "sites": [["Ni", "8c", 0.25, 0.25, 0.25], ["Zr", "4a", 0, 0, 0], ["Al", "4b", 0.5, 0.5, 0.5]], "relaxed_in": "r²SCAN", "starting_structure": "a calculated one from the Materials Project"}, "values": {"mean_charges_e": {"Ni": -1.34, "Zr": 1.53, "Al": 1.15}, "mean_basin_volumes_Å3": {"Ni": 16.9, "Zr": 12.8, "Al": 9.6}}, "ground_state": {"method": "r²SCAN", "program": "our DFT code", "energy_above_hull_meV_per_atom": 31, "magnetic_order": "none"}, "notes_on_the_results": {"notes": ["The remaining notes are on the crystal's structure and ground state.", "The crystal lies 31 meV per atom above another structure of this formula, one from OQMD in space group P6_3/mmc."]}, "run_times": {"this_property": ["Our DFT code, r²SCAN single point with Bader charges (4 atoms, 16×16×16 k-mesh): 10 s on 4 vCPUs (AMD EPYC)."]}}